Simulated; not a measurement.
{"formula": "Sc2MoO6", "space_group": "P4_2/mnm", "property": "spin–orbit splittings at the band edges", "method": {"name": "r²SCAN with spin–orbit coupling", "program": "dft", "known_error": "In our tests on 11 semiconductors with no atom heavier than tellurium, r²SCAN's split-off energies were typically 5% under the measured ones (in Carrier and Wei, arXiv:cond-mat/0403409), while its gaps are usually too narrow, and its spin splittings have had only one test against measurement (Sakano et al., arXiv:1205.3005)."}, "notes": ["The bands, and so the gap, were made self-consistent with spin–orbit coupling, with no atom moved.", "The crystal has an inversion, which with time reversal keeps every level twofold, so no band's spins are split.", "The remaining notes are on the crystal's structure and ground state.", "The gap in r²SCAN is typically 20 to 30% too narrow, by our tests."], "structure": {"cell": {"a": 4.752, "c": 9.308}, "sites": [["Sc", "4e", 0, 0, 0.3333], ["Mo", "2a", 0, 0, 0], ["O", "4f", 0.2874, 0.2874, 0], ["O", "8j", 0.3102, 0.3102, 0.3471]], "relaxed_in": "r²SCAN", "starting_structure": "a calculated one from the Alexandria database"}, "values": {"r²SCAN_gap_without_the_coupling_eV": 2.14, "r²SCAN_gap_with_the_coupling_eV": 2.11, "valence_top_at": "Γ", "conduction_bottom_at": "Γ", "valence_spin_splitting_meV": 0, "valence_spin_splitting_coefficient_α_eV_Å": 0, "conduction_spin_splitting_meV": 0, "conduction_spin_splitting_coefficient_α_eV_Å": 0}, "ground_state": {"method": "r²SCAN", "program": "dft", "energy_above_hull_meV_per_atom": 50, "magnetic_order": "none"}, "notes_on_the_results": {"notes": ["Without the coupling, neither edge is a threefold level that lies clear of the other bands, so no split-off energy is given."]}, "run_times": {"this_property": ["r²SCAN+SOC single point with band energies (18 atoms, 75 k-points, with a search for the band edges): 62 s on 16 vCPUs (AMD EPYC)."]}}